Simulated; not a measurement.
{"formula": "CsNaZnH4", "space_group": "P2_1/m", "property": "orbital make-up of the electronic states", "method": {"name": "r²SCAN, with Löwdin's projections of the states", "program": "our DFT code", "known_error": "In our tests on 61 crystals, our DFT code and VASP agreed within 0.05 eV on a centre and 1 point on a share nine times in ten, but another choice of orbitals often changes a share by 10 to 60% of itself, and typically moves a centre by 0.1 eV, or by 0.3 for an early metal's d and 0.7 for a metal's p."}, "notes": ["Our DFT code projects the states on free atoms' orbitals, made orthogonal by Löwdin's method, and our own script averages over energy, so counts and shares are approximate.", "A shell's centre is the mean energy of the middle 80% of its filled states, over all its element's atoms, and its marks are the means around their 10% and 90% points. Its count includes its share of the bonds, so a formally empty shell has one too.", "In our tests against measurement (in arXiv:1505.05245 and arXiv:2007.11150), r²SCAN put the d states of Zn and Cd 1.6 to 3.2 eV too high.", "Energies are from the valence-band top, and states are counted down to −12 eV, or −17 for Cs 5p and Zn 3d. A shell may have gaps between its marks, so its centre is a mean and needn't be a level. Weight in a distant band can pull a mark far out, and the centre too.", "The shares of the highest filled and the lowest empty state are means over any states that are degenerate with them. Those within 0.3 eV can differ, since a flatter band nearby can outweigh that state.", "The empty d shell of Cs isn't projected on, so the other atoms' shares take in part of that weight.", "These states are calculated without spin–orbit coupling, which would split Cs 5p.", "The remaining notes are on the crystal's structure and ground state.", "The gap in r²SCAN is typically 20 to 30% too narrow, by our tests."], "caution": "Some of these results are doubtful; see the notes after them.", "values": {"filled_shells": {"Cs 5p": {"electrons_per_atom": 6.0, "centre_eV": -7.57, "lower_mark_eV": -7.9, "upper_mark_eV": -7.0}, "Zn 3d": {"electrons_per_atom": 10.0, "centre_eV": -5.04, "lower_mark_eV": -5.3, "upper_mark_eV": -4.2}, "H 1s": {"electrons_per_atom": 1.6, "centre_eV": -1.43, "lower_mark_eV": -4.9, "upper_mark_eV": -0.2}}, "shares_within_0.3_eV_of_the_valence_band_top_percent": {"H 1s": 85, "Zn 3d": 7, "the rest": 8}, "shares_within_0.3_eV_of_the_conduction_band_bottom_percent": {"H 1s": 2, "the rest": 97}, "shares_of_the_highest_filled_state_percent": {"H 1s": 85, "Zn 3d": 7, "the rest": 7}, "shares_of_the_lowest_empty_state_percent": {"H 1s": 1, "the rest": 99}}, "structure": {"cell": {"a": 5.239, "b": 5.824, "c": 7.966, "beta": 101.54}, "sites": [["Cs", "2e", 0.2399, 0.25, 0.1093], ["Na", "2e", 0.8019, 0.25, 0.5114], ["Zn", "2e", 0.3413, 0.25, 0.6824], ["H", "2e", 0.3516, 0.25, 0.4796], ["H", "2e", 0.6319, 0.25, 0.8022], ["H", "4f", 0.1774, 0.0206, 0.7204]], "relaxed_in": "r²SCAN", "starting_structure": "a calculated one from the Alexandria database"}, "ground_state": {"method": "r²SCAN", "program": "our DFT code", "energy_above_hull_meV_per_atom": 0, "magnetic_order": "none"}, "notes_on_the_results": {"notes": ["The highest energy at which Cs 5p holds most of the states is −7.24 eV, and the next band begins 1.95 eV above that.", "The rest of the states lies in shells that aren't named, such as most elements' outer s, or in no orbital, as between the atoms. At the conduction-band bottom it is so large that the named shells are a poor description. Most metals' empty p shells aren't projected on, so their neighbours' counts and shares take in part of that weight."]}, "run_times": {"this_property": ["Our DFT code, r²SCAN single point with density of states (14 atoms, 100 k-points, 770-point k-mesh for the density of states): 35 s on 16 vCPUs (Intel Xeon)."]}}